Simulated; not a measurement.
{"material": "amorphous Al₃₅Zn₃₄In₃₁ oxide", "family": "amorphous oxide semiconductors", "design": {"base": "In", "second": "Al", "second_percent": 35, "third": "Zn", "third_percent": 34, "fourth": null, "fourth_percent": 0}, "nominal_atomic_percent": {"Al": 15.02, "In": 13.3, "O": 57.08, "Zn": 14.59}, "method": "One cell of this glass, which learned potentials quenched from the melt and DFT then relaxed. One cell's values scatter about the glass's. Springs kept the hot anions from pairing. So fast a quench leaves more disorder than a real glass has, and the composition may really crystallise or unmix. VASP then calculated the cells in r²SCAN+rVV10 at one k-point, without spin. A cell counts as relaxed if no force is over 0.15 eV/Å. A learned potential proposes how the ions follow a strain or a field, and directions in which it slides are pinned. That can leave one cell's modulus a fifth too high. The moduli are Voigt's averages, an upper bound. Neighbours are counted within 1.32 times the cation's usual distance to its three nearest anions, and their means are over the cations. The mean bond length averages each kind of bond's median. The formation energy is from the elements' crystals and molecules, whose runs had their own cutoff and k-meshes, with no correction. The electrons' responses are plain r²SCAN's. The spectrum is of independent electrons on a finer mesh, with the empty bands raised by HSE06's shift. Tauc's line is fitted where α is 30,000 to 200,000 per cm, and no gap is given where it ends well below the cells' lowest transitions. The index is at 633 nm, from ε∞ in a finite field, with that spectrum's dispersion.", "check_against_measurements": {"summary": "Against measurements on dense films and bulk glasses of oxides and oxynitrides, this method's mean error, and its root-mean-square error in a change, were: density 1% low and 5% (45 cases); Young's modulus 18% low and 21% (29 cases); index 1% high and 3% (34 cases); dielectric constant κ 3% low and 37% (76 cases); Tauc gap 13% low and 23% (31 cases, and 1 with no value). Over amorphous materials of all sorts, they were 1% high and 2% for 50 bond lengths, and 1% high and 13% for 53 coordination numbers. No formation energy or thermal conductivity was compared.", "properties": {"density": {"bar": "met", "least_change_taken_as_resolved": "12%"}, "Young's modulus": {"bar": "missed, with an error in a change of 21% (23% among films), against a bar of 11% and 64% for predicting no change", "least_change_taken_as_resolved": "26%"}, "refractive index": {"bar": "missed, with an error in a change of 4.1% among films, against a bar of 3.5% and 19% for predicting no change", "least_change_taken_as_resolved": "7%"}, "dielectric constant κ": {"bar": "missed, with an error in a change of 37% (45% among films), against a bar of 15% and 90% for predicting no change", "least_change_taken_as_resolved": "57%"}, "mean bond length": {"bar": "missed, with an error in a change of 2.7% among films, against a bar of 2% and 22% for predicting no change", "least_change_taken_as_resolved": "4%"}, "mean coordination number": {"bar": "missed, with an error in a change of 13% (15% among films), against a bar of 10% and 69% for predicting no change", "least_change_taken_as_resolved": "17%"}}}, "atoms_in_the_cell": {"Al": 15, "In": 13, "O": 57, "Zn": 15}, "density_g_per_cm3": 5.275, "youngs_modulus_gpa": 122.209, "mean_coordination": 4.744, "mean_bond_length_angstrom": 1.985, "formation_energy_ev_per_atom": -2.264, "static_dielectric_constant": 11.605, "refractive_index": 1.918, "bulk_modulus_gpa": 108.458, "shear_modulus_gpa": 46.566, "electronic_dielectric_constant": 3.548, "hse06_gap_between_levels_at_gamma_ev": 2.991, "failures": [], "structure_from_the_learned_potential": {"cubic_cell_side_angstrom": 10.638, "positions_angstrom": {"Al": [[3.74, 2.332, 1.4], [10.267, 0.53, 5.467], [8.445, 6.224, 3.011], [10.121, 9.049, 10.046], [7.479, 1.131, 6.303], [3.523, 3.9, 4.433], [7.325, 4.099, 7.948], [5.688, 7.537, 2.202], [8.444, 5.916, 6.039], [5.328, 7.942, 9.685], [3.591, 8.546, 4.085], [3.94, 0.278, 9.2], [6.658, 3.996, 4.887], [1.264, 10.582, 8.306], [2.277, 5.411, 6.766]], "In": [[9.333, 2.724, 3.573], [6.106, 2.513, 10.095], [10.316, 8.083, 6.473], [6.181, 1.131, 3.702], [3.522, 5.524, 0.796], [2.154, 7.765, 8.993], [9.24, 1.396, 8.659], [7.828, 6.215, 10.263], [4.618, 9.711, 6.591], [0.347, 9.02, 2.898], [10.619, 4.885, 8.508], [2.557, 1.042, 3.836], [0.925, 6.015, 3.862]], "O": [[4.709, 9.588, 10.127], [10.166, 6.311, 5.459], [2.432, 1.226, 8.767], [1.455, 0.004, 2.354], [2.012, 2.392, 0.796], [7.642, 4.005, 9.785], [3.767, 7.131, 10.076], [1.968, 7.875, 3.79], [7.703, 1.177, 10.094], [4.876, 6.054, 2.201], [0.091, 0.146, 9.808], [9.549, 9.576, 1.211], [7.258, 7.657, 3.162], [9.685, 2.125, 1.55], [6.452, 10.41, 5.355], [3.821, 5.944, 7.266], [8.8, 5.225, 7.651], [2.781, 4.611, 9.725], [5.139, 4.398, 4.192], [4.404, 1.382, 10.597], [10.484, 2.957, 9.42], [4.895, 7.956, 5.25], [8.012, 2.534, 7.38], [5.741, 8.415, 7.91], [8.743, 1.269, 4.968], [8.623, 8.191, 9.561], [7.215, 2.984, 3.283], [5.554, 3.491, 8.291], [0.851, 8.071, 10.622], [9.987, 7.093, 2.657], [8.041, 5.198, 4.415], [10.45, 4.341, 3.132], [4.372, 1.086, 2.596], [4.92, 3.634, 0.974], [0.267, 9.017, 8.19], [4.575, 8.801, 2.639], [2.844, 9.564, 8.137], [9.879, 5.48, 10.403], [0.366, 0.874, 7.055], [3.336, 2.499, 5.568], [6.063, 6.255, 9.191], [8.072, 7.692, 6.278], [6.723, 5.05, 6.439], [6.412, 7.884, 0.606], [1.478, 3.953, 7.358], [1.155, 6.546, 7.612], [3.303, 10.083, 4.954], [10.379, 9.511, 4.917], [2.4, 5.125, 5.028], [6.891, 10.59, 2.099], [6.261, 2.326, 5.568], [1.743, 5.589, 1.846], [5.012, 0.695, 7.821], [0.665, 1.723, 4.599], [2.914, 3.127, 2.976], [8.369, 10.564, 7.33], [7.776, 5.405, 1.624]], "Zn": [[1.225, 3.666, 2.02], [4.75, 2.367, 6.902], [4.481, 5.057, 8.838], [1.526, 2.363, 6.37], [9.251, 3.6, 0.265], [0.67, 0.96, 0.875], [8.4, 0.73, 1.15], [1.929, 2.91, 9.496], [0.321, 6.505, 0.938], [5.496, 6.688, 6.748], [4.983, 10.249, 1.274], [7.666, 8.884, 7.978], [6.1, 4.477, 2.277], [7.811, 8.889, 1.525], [6.891, 8.56, 4.903]]}}, "structure_relaxed_by_dft": {"cubic_cell_side_angstrom": 10.606, "positions_angstrom": {"Al": [[3.718, 2.326, 1.391], [10.209, 0.521, 5.445], [8.439, 6.182, 3.001], [10.124, 9.02, 9.992], [7.431, 1.123, 6.296], [3.504, 3.889, 4.408], [7.287, 4.1, 7.933], [5.68, 7.509, 2.203], [8.413, 5.892, 6.025], [5.334, 7.921, 9.663], [3.584, 8.507, 4.084], [3.935, 0.273, 9.166], [6.63, 3.975, 4.874], [1.266, 10.546, 8.266], [2.263, 5.421, 6.751]], "In": [[9.301, 2.718, 3.569], [6.071, 2.492, 10.042], [10.283, 8.057, 6.447], [6.172, 1.112, 3.691], [3.508, 5.489, 0.822], [2.21, 7.699, 8.95], [9.217, 1.393, 8.633], [7.818, 6.194, 10.228], [4.611, 9.684, 6.573], [0.358, 8.991, 2.878], [10.592, 4.874, 8.499], [2.549, 1.037, 3.825], [0.92, 5.991, 3.853]], "O": [[4.691, 9.552, 10.101], [10.128, 6.281, 5.435], [2.437, 1.224, 8.711], [1.492, 10.592, 2.33], [2.0, 2.389, 0.78], [7.6, 3.989, 9.763], [3.795, 7.094, 10.09], [1.958, 7.848, 3.8], [7.67, 1.162, 10.057], [4.877, 6.025, 2.204], [0.106, 0.15, 9.764], [9.551, 9.55, 1.194], [7.248, 7.612, 3.153], [9.668, 2.116, 1.554], [6.42, 10.37, 5.352], [3.759, 6.056, 7.307], [8.768, 5.211, 7.639], [2.701, 4.648, 9.697], [5.118, 4.381, 4.18], [4.376, 1.373, 10.563], [10.445, 2.949, 9.394], [4.884, 7.916, 5.24], [7.966, 2.531, 7.367], [5.726, 8.412, 7.9], [8.686, 1.264, 4.955], [8.624, 8.151, 9.532], [7.187, 2.965, 3.258], [5.499, 3.509, 8.267], [0.9, 8.061, 10.574], [9.957, 7.08, 2.644], [8.018, 5.157, 4.405], [10.396, 4.339, 3.119], [4.365, 1.09, 2.589], [4.888, 3.631, 0.946], [0.268, 8.996, 8.153], [4.567, 8.773, 2.641], [2.849, 9.529, 8.106], [9.856, 5.467, 10.38], [0.356, 0.875, 7.022], [3.307, 2.483, 5.534], [6.072, 6.246, 9.123], [8.044, 7.661, 6.262], [6.691, 5.034, 6.42], [6.411, 7.849, 0.606], [1.486, 3.946, 7.333], [1.117, 6.536, 7.585], [3.279, 10.046, 4.954], [10.336, 9.477, 4.887], [2.408, 5.121, 5.024], [6.886, 10.533, 2.107], [6.226, 2.314, 5.551], [1.738, 5.576, 1.86], [5.032, 0.707, 7.808], [0.634, 1.709, 4.559], [2.895, 3.124, 2.952], [8.348, 10.532, 7.304], [7.78, 5.361, 1.608]], "Zn": [[1.191, 3.657, 1.99], [4.711, 2.373, 6.882], [4.443, 5.077, 8.837], [1.49, 2.367, 6.333], [9.212, 3.599, 0.288], [0.673, 0.949, 0.867], [8.374, 0.728, 1.15], [1.924, 2.903, 9.445], [0.34, 6.506, 0.925], [5.5, 6.67, 6.762], [4.949, 10.215, 1.277], [7.644, 8.86, 7.968], [6.093, 4.444, 2.257], [7.822, 8.845, 1.519], [6.878, 8.526, 4.884]]}}, "run_times": ["melt and quench on the learned potential PET-MAD-S 1.6 (with VASP's single points, to correct its pressure), 6 runs (98 to 100 atoms): 2,362 to 3,482 s each on 16 vCPUs (AMD EPYC, Intel Xeon).", "r²SCAN+rVV10 relaxation in VASP, 6 runs (98 to 100 atoms): 764 to 2,663 s each on 16 vCPUs (AMD EPYC, Intel Xeon).", "r²SCAN response to a field in VASP, 4 runs (98 to 100 atoms): 1,691 to 3,202 s each on 16 vCPUs (AMD EPYC, Intel Xeon).", "r²SCAN+rVV10 force constants in VASP, 4 runs (98 to 100 atoms): 1,390 to 2,030 s each on 16 vCPUs (AMD EPYC).", "r²SCAN+rVV10 elastic constants in VASP, 6 runs (98 to 100 atoms): 1,999 to 3,456 s each on 16 vCPUs (AMD EPYC, Intel Xeon).", "HSE06 levels in VASP, 4 runs (98 to 100 atoms): 212 to 246 s each on 16 vCPUs (AMD EPYC, Intel Xeon).", "r²SCAN optical spectrum in VASP, 4 runs (98 to 100 atoms): 1,381 to 3,088 s each on 16 vCPUs (AMD EPYC, Intel Xeon)."]}